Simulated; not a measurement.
{"formula": "La(SeO3)F", "space_group": "P2_1/c", "property": "electric field gradients and quadrupole couplings", "method": {"name": "r²SCAN", "program": "dft", "known_error": "In our tests on 74 crystals, 83 quadrupole couplings of various elements lay typically 10% from the measured ones, and within 25% four times in five, though small ones can be far off."}, "notes": ["The gradients are for atoms at rest. Vzz is the tensor's principal value of largest size. A coupling is the size of eQVzz/h, for the isotope's tabulated quadrupole moment Q (Stone, IAEA, INDC(NDS)-0833, 2021). A site's number counts its element's sites in the structure's order.", "The remaining notes are on the crystal's structure and ground state.", "The gap in r²SCAN is typically 20 to 30% too narrow, by our tests."], "caution": "The crystal's structure or ground state is in some doubt; see the notes after the results.", "values": {"sites": {"La1": {"Vzz_1e21_V_per_m2": -7.54, "asymmetry": 0.68, "Vzz_axis": "at 54° to its shortest bond (to F)", "isotope": "139La", "quadrupole_coupling_size_MHz": 37.6, "highest_NQR_line_MHz": 7.66}, "La2": {"Vzz_1e21_V_per_m2": 13.3, "asymmetry": 0.24, "Vzz_axis": "at 78° to its shortest bond (to O)", "isotope": "139La", "quadrupole_coupling_size_MHz": 66.3, "highest_NQR_line_MHz": 14.1}, "La3": {"Vzz_1e21_V_per_m2": 6.32, "asymmetry": 0.78, "Vzz_axis": "at 83° to its shortest bond (to O)", "isotope": "139La", "quadrupole_coupling_size_MHz": 31.5, "highest_NQR_line_MHz": 6.31}, "Se1": {"Vzz_1e21_V_per_m2": -36.3, "asymmetry": 0.07}, "Se2": {"Vzz_1e21_V_per_m2": -35.4, "asymmetry": 0.07}, "Se3": {"Vzz_1e21_V_per_m2": -36.0, "asymmetry": 0.09}, "O1": {"Vzz_1e21_V_per_m2": 13.6, "asymmetry": 0.11, "isotope": "17O", "quadrupole_coupling_size_MHz": 8.43, "highest_NQR_line_MHz": 2.52}, "O2": {"Vzz_1e21_V_per_m2": 13.3, "asymmetry": 0.21, "isotope": "17O", "quadrupole_coupling_size_MHz": 8.22, "highest_NQR_line_MHz": 2.45}, "O3": {"Vzz_1e21_V_per_m2": 13.7, "asymmetry": 0.1, "isotope": "17O", "quadrupole_coupling_size_MHz": 8.48, "highest_NQR_line_MHz": 2.54}, "O4": {"Vzz_1e21_V_per_m2": 12.9, "asymmetry": 0.21, "isotope": "17O", "quadrupole_coupling_size_MHz": 7.96, "highest_NQR_line_MHz": 2.37}, "O5": {"Vzz_1e21_V_per_m2": 13.4, "asymmetry": 0.3, "isotope": "17O", "quadrupole_coupling_size_MHz": 8.27, "highest_NQR_line_MHz": 2.44}, "O6": {"Vzz_1e21_V_per_m2": 13.1, "asymmetry": 0.26, "isotope": "17O", "quadrupole_coupling_size_MHz": 8.12, "highest_NQR_line_MHz": 2.4}, "O7": {"Vzz_1e21_V_per_m2": 13.5, "asymmetry": 0.27, "isotope": "17O", "quadrupole_coupling_size_MHz": 8.38, "highest_NQR_line_MHz": 2.48}, "O8": {"Vzz_1e21_V_per_m2": 13.9, "asymmetry": 0.2, "isotope": "17O", "quadrupole_coupling_size_MHz": 8.58, "highest_NQR_line_MHz": 2.55}, "O9": {"Vzz_1e21_V_per_m2": 13.3, "asymmetry": 0.1, "isotope": "17O", "quadrupole_coupling_size_MHz": 8.23, "highest_NQR_line_MHz": 2.46}, "F1": {"Vzz_1e21_V_per_m2": -1.88, "asymmetry": 0.58}, "F2": {"Vzz_1e21_V_per_m2": -3.28, "asymmetry": 0.05}, "F3": {"Vzz_1e21_V_per_m2": -1.3, "asymmetry": 0.77}}}, "structure": {"cell": {"a": 18.162, "b": 7.155, "c": 8.483, "beta": 96.87}, "sites": [["La", "4e", 0.046, 0.1736, 0.2004], ["La", "4e", 0.1535, 0.6689, 0.1188], ["La", "4e", 0.4506, 0.6804, 0.1865], ["Se", "4e", 0.196, 0.1744, 0.9765], ["Se", "4e", 0.3024, 0.5962, 0.9082], ["Se", "4e", 0.4004, 0.1792, 0.0212], ["O", "4e", 0.1358, 0.141, 0.4736], ["O", "4e", 0.1532, 0.0184, 0.0892], ["O", "4e", 0.1691, 0.1106, 0.7879], ["O", "4e", 0.2298, 0.7466, 0.8769], ["O", "4e", 0.3026, 0.5696, 0.1068], ["O", "4e", 0.3791, 0.735, 0.9124], ["O", "4e", 0.4225, 0.034, 0.1789], ["O", "4e", 0.4401, 0.0879, 0.8688], ["O", "4e", 0.4665, 0.1493, 0.5649], ["F", "4e", 0.0028, 0.648, 0.5818], ["F", "4e", 0.0361, 0.5051, 0.1506], ["F", "4e", 0.0848, 0.7101, 0.8465]], "relaxed_in": "r²SCAN", "starting_structure": "a calculated one from the Materials Project"}, "ground_state": {"method": "r²SCAN", "program": "dft", "energy_above_hull_meV_per_atom": 4, "magnetic_order": "none"}, "notes_on_the_results": {"notes": ["The remaining notes are on the crystal's structure and ground state.", "Learned potentials relaxed some other structures of this formula and put them higher, and DFT didn't calculate them, so one may still be lower."]}, "run_times": {"this_property": ["r²SCAN single point with electric field gradients (72 atoms, 40 k-points): 48 s on 16 vCPUs (AMD EPYC)."]}}